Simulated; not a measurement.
{"property": "capture of carriers at a defect's level", "host": "Hf₀.₅Zr₀.₅O₂ in hafnia's polar orthorhombic form, with Hf and Zr in alternate (001) planes", "formula": "HfZrO4", "space_group": "Pc", "defect": "La on a site of Zr next to a vacancy of O", "symbol": "La_Zr–v_O", "level": "(-1/-2)", "lies_on": "site 1 of O's 4 kinds (1 Hf and 2 Zr at a mean 2.11 Å in the crystal)", "series": ["Capture at the levels of La_Zr–v_O in Hf₀.₅Zr₀.₅O₂ in hafnia's polar orthorhombic form, with Hf and Zr in alternate (001) planes", "Capture at the (-1/-2) level of La_Zr in Hf₀.₅Zr₀.₅O₂ in hafnia's polar orthorhombic form, with Hf and Zr in alternate (001) planes, alone and with a neighbouring defect", "Capture at the (-1/-2) level of v_O in Hf₀.₅Zr₀.₅O₂ in hafnia's polar orthorhombic form, with Hf and Zr in alternate (001) planes, alone and with a neighbouring defect"], "method": "Every value is calculated by DFT, and not measured, in our plane-wave PAW DFT code. Each is under its method's name: the screened hybrid HSE06; DD-r²SCAN, which is r²SCAN with a share of 1/ε∞ = 0.205 of unscreened exact exchange; the middle-range hybrid HISS; or plain r²SCAN, whose gap is too narrow. The cell has 144 sites, on r²SCAN's lattice, with one mean-value k-point and smooth cutoffs centred on 510 eV (HSE06 and HISS) and 540 eV (DD-r²SCAN and r²SCAN). Each charge's start came from a search of many sites, shapes and spins in r²SCAN and HSE06, on an earlier build. HSE06 relaxed those starts. To find two states that a downhill path joins, one charge's structure is then given the other charge and relaxed. Each method relaxed both states at those spins, and followed each along the line through the minima, with closed shells kept unpolarised. Lower electronic states were searched for at both minima's structures, and not at the other points. The points take a looser SCF tolerance than the default, which moved a test's energy by under 0.2 meV. Where the carrier leaves its orbital on the defect, the difference of the two curves is extended as a straight line. Levels have Kumagai and Oba's correction (Phys. Rev. B 89, 195205), and count from that method's own band edges. The ions beyond the cell are added, as a second vibration that a point charge displaces, to the relaxation energies, Huang–Rhys factors, light, barriers and cross-sections. Cross-sections follow Alkauskas, Yan and Van de Walle (Phys. Rev. B 90, 075202), on each method's anharmonic curves. All take HSE06's electron–phonon coupling with the bands within 26 meV of the edge, uncorrected for the cell's charge, and a point charge's Sommerfeld factor at HSE06's harmonic mean mass. That analysis is by our own code. There is no spin–orbit coupling, dispersion term, vibrational entropy or narrowing of the gap by vibrations.", "lab_check": {"result": "This kind missed most of the marks that were set before it was compared with measurements. Only its levels passed. The figures are HSE06's, mostly for Si, Ge and GaN, and no gate oxide or silicon nitride was checked.", "levels": "Passed in HSE06 and DD-r²SCAN, and missed in the other two. 55 of 57 were found, and missed by 0.13 eV on average (10% of the gap), and by up to 0.67. DD-r²SCAN's missed by 0.13, HISS's by 0.18 and r²SCAN's by 0.28. Differences within a host missed by 0.14 eV, which is 90% of their mean size, though those over 0.2 eV had the right sign in 93% of pairs. The only three in oxides (Ga₂O₃ and ZnO) were all about 0.4 eV too shallow (34 to 71% of their depth). HSE06's gaps of GaN and AlN are 8% too narrow, and the other hybrids' 5 to 16% too wide. Oxides' gaps may be further off.", "relaxation_energies": "Missed. 20 were too large by 0.17 eV on average (53% of the measured mean), as an offset and not a factor, and the other hybrids' were larger still. In GaN about 0.07 eV of that comes from how the measured ones are defined. Changes within a host were good to 28%, and those over 0.1 eV had the right sign in 96% of pairs. Ten phonon energies were 37% too low, largely as they leave out the ions beyond the cell.", "light": "Missed. All 16 energies were too low, by 0.45 eV on average (17%; DD-r²SCAN's missed by 12% and HISS's by 11%) and by up to 1.3 in ZnO, though changes over 0.2 eV within a host all had the right sign. Ten widths in GaN were within 11% on average, but their order was unreliable.", "cross_sections": "Missed badly. 30 of 44 got a value. The 16 that release under three times their relaxation energy were off by a median factor of 10, and by up to 10⁵. The other 14 were off by a median factor of about 6,000, and by up to 10¹⁰ or more, nearly all too low, as were all 7 at attractive centres.", "barriers": "Missed. The cross-sections' own had a value for only 11, which missed by 0.02 eV on average, or as much as their size. Of the 16 classical barriers on the curves, 8 were under 0.1 eV, and the rest were 0.12 to 2.3 eV. So a high barrier or a small cross-section here doesn't show that the real capture is slow."}, "known_error": "A random sample, of 69 levels of 25 defects, was repeated in HSE06 in a cell about twice as large, at one k-point. In gaps over 2 eV the levels moved by 0.3% of the gap on average, the relaxation energies by 1.5% of their mean and the barriers by 5% of theirs. In narrower gaps those were 1.3%, 7% and 27%, the last mostly in a few cases. Cross-sections typically moved under twofold, but at worst by over 10⁵ (in Ge). By the later, fuller set of those repeats, about one in nine distances between the minima, and one in seven Huang–Rhys factors, moved by 10% or more. Searching 26 crossings in all coordinates changed their barriers by about 20% of their mean, and lowered 5 by over 0.1 eV. In a small cell, VASP's HSE06 repeated 172 sums of the two relaxation energies to 0.3% of their mean in the wider gaps, and to 0.5% in the narrower. In one more it ended in another electronic state, and was 55% higher. A barrier that rests on an extended curve is rough. Searching 61 defects again, with three times the random moves, found a lower state at 7 of their 183 stable charges (4%).", "definitions": "Q is the mass-weighted distance along the straight line from the higher charge's minimum (x = 0) to the lower's (x = 1). A charge's relaxation energy is its energy at the other's structure above its own minimum. Its phonon energy is from the cell's curvature along Q about that minimum, and its Huang–Rhys factor counts the phonons in its relaxation. A barrier on the curves is the least classical energy at which the two states meet, with the carrier at its band's edge. Tunnelling or a crossing off the line can make a real activation energy far lower, and a repulsive centre's field adds to it. Marcus's is (released − λ)²/4λ, for the mean relaxation energy λ, where the two are within twofold. A capture is inverted if it releases more than the final charge's relaxation energy. Light's energies are vertical ones, between the level and that band's edge. They're given where they lie in the gap and both charges keep the carrier on the defect, and don't show that it glows. A width is at half height, for a Gaussian. It takes one vibration along the line for all those in the cell, and so is narrower than they would give wherever soft and stiff ones both take part. A cross-section is for direct capture by many phonons alone, into one final structure, and is the coefficient over √(3kT/m), with the density-of-states mass. It leaves out capture through excited or hydrogen-like states, other vibrations, Auger capture and light, so a real one can be far larger. The carrier is taken to be in its band, though many oxides trap holes by themselves. A host's atom between the sites, with an empty site beside it, has sometimes just swung aside by about 1 Å, with its bonds whole. A small v is a vacancy.", "notes_with_values_in_HSE06_unless_they_name_another_method": ["In this host HSE06 traps a hole with no defect, about 0.35 eV from its band's edge. So a defect binds one only by as much as its level is deeper than that.", "Some of these results are doubtful; see the notes after them."], "band_gap_eV": {"HSE06": 5.62, "DD-r²SCAN": 6.33, "HISS": 6.49, "r²SCAN": 4.47}, "level_above_valence_band_eV": {"HSE06": 5.25, "DD-r²SCAN": 5.65, "HISS": 6.0, "r²SCAN": 4.39}, "distance_between_the_minima_u½Å": {"HSE06": 2.26, "DD-r²SCAN": 2.31, "HISS": 2.29, "r²SCAN": 2.12}, "longest_move_of_an_atom_Å": {"HSE06": 0.12, "DD-r²SCAN": 0.13, "HISS": 0.13, "r²SCAN": 0.12}, "part_of_each_relaxation_energy_from_ions_beyond_the_cell_eV": 0.29, "states": [{"charge": -1, "net_spin_μB": 0, "structure_in_HSE06": "One La lies on a 7-fold site of Zr, with 7 O at 2.31 to 2.84 Å. A 3-fold site of O is empty, 1.81 Å from the La.", "relaxation_energy_eV": {"HSE06": 0.86, "DD-r²SCAN": 0.91, "HISS": 0.94, "r²SCAN": 0.78}, "phonon_energy_meV": {"HSE06": 30, "DD-r²SCAN": 31, "HISS": 32, "r²SCAN": 30}, "Huang_Rhys_factor": {"HSE06": 22.0, "DD-r²SCAN": 24.0, "HISS": 24.0, "r²SCAN": 20.0}}, {"charge": -2, "net_spin_μB": 1, "structure_in_HSE06": "One La lies on a 7-fold site of Zr, with 7 O at 2.32 to 2.87 Å. A 3-fold site of O is empty, 1.78 Å from the La.", "relaxation_is_a_rough_one_from_an_extended_curve_in": "r²SCAN", "relaxation_energy_eV": {"HSE06": 0.73, "DD-r²SCAN": 0.78, "HISS": 0.82, "r²SCAN": 0.68}, "phonon_energy_meV": {"HSE06": 29, "DD-r²SCAN": 30, "HISS": 31, "r²SCAN": 28}, "Huang_Rhys_factor": {"HSE06": 19.0, "DD-r²SCAN": 20.0, "HISS": 21.0, "r²SCAN": 18.0}}], "electron_capture": {"reaction": "La_Zr–v_O(-1) + e⁻ → La_Zr–v_O(-2)", "centre": "repulsive", "energy_released_eV": {"HSE06": 0.37, "DD-r²SCAN": 0.68, "HISS": 0.5, "r²SCAN": 0.07}, "barrier_rests_on_an_extended_curve_in": "r²SCAN", "barrier_on_the_curves_eV": {"HSE06": 0.05, "DD-r²SCAN": 0.0, "HISS": 0.04}, "Marcus's_barrier_eV": {"HSE06": 0.06, "DD-r²SCAN": 0.01, "HISS": 0.04, "r²SCAN": 0.15}, "absorbed_light_that_frees_the_carrier_eV": {"HSE06": 1.23, "DD-r²SCAN": 1.59, "HISS": 1.44, "r²SCAN": 0.86}, "direct_multiphonon_cross_section_at_300_K_cm²": {"HSE06": 7.9e-18, "DD-r²SCAN": 4.8e-17, "HISS": 1.4e-17, "r²SCAN": 1.6e-19}, "its_range_among_the_hybrids_in_decades": 0.8, "in_HSE06": {"coupling_eV_per_u½Å": 0.014, "coupling_taken_at": "La_Zr–v_O(-2)", "Sommerfeld_factor_at_300_K": 0.015, "coefficient_at_300_K_cm³_per_s": 6.8e-11, "cross_section_cm²": {"150 K": 1.7e-18, "450 K": 1.6e-17}, "its_activation_energy_near_300_K_eV": 0.05}}, "hole_capture": {"reaction": "La_Zr–v_O(-2) + h⁺ → La_Zr–v_O(-1)", "centre": "attractive", "energy_released_eV": {"HSE06": 5.25, "DD-r²SCAN": 5.65, "HISS": 6.0, "r²SCAN": 4.39}, "barrier_on_the_curves_eV": {"HSE06": "over 2.5", "DD-r²SCAN": "over 2.5", "HISS": "over 2.5", "r²SCAN": "over 2.5"}, "Marcus's_barrier_eV": {"HSE06": "over 2.5", "DD-r²SCAN": "over 2.5", "HISS": "over 2.5", "r²SCAN": "over 2.5"}, "emitted_light_eV": {"HSE06": 4.39, "DD-r²SCAN": 4.74, "HISS": 5.06, "r²SCAN": 3.61}, "its_width_at_0_K_eV": {"HSE06": 0.49, "DD-r²SCAN": 0.5, "HISS": 0.51, "r²SCAN": 0.47}, "doubts_on_the_cross_section": "In HSE06 the capture releases over three times its relaxation energy, where one vibration gives far too little, and other routes usually take over. An attractive centre often captures much faster through its hydrogen-like states.", "direct_multiphonon_cross_section_at_300_K_cm²": {"HSE06": "under 1e-24", "DD-r²SCAN": "under 1e-24", "HISS": "under 1e-24", "r²SCAN": "under 1e-24"}, "in_HSE06": {"coupling_eV_per_u½Å": 0.012, "coupling_taken_at": "La_Zr–v_O(-1)", "Sommerfeld_factor_at_300_K": 18.0}}, "agreement_between_methods": {"the_level_lies": {"in the gap's upper half": "HSE06, DD-r²SCAN, HISS and r²SCAN"}, "the_lower_barrier_on_the_curves_is": {"the electron's": "HSE06, DD-r²SCAN, HISS and r²SCAN"}, "the_electron's_capture_is": {"not inverted": "HSE06, DD-r²SCAN, HISS and r²SCAN"}, "the_hole's_capture_is": {"inverted": "HSE06, DD-r²SCAN, HISS and r²SCAN"}, "range_of_λ_among_the_hybrids_as_percent_of_its_mean": 10}, "atoms_in_HSE06": {"orbital_that_takes_the_carrier": "By Löwdin's projections at x = 0.5 and one k-point, which can make like atoms differ, it has 30% on Zr1 (mostly d), 11% on La1 (mostly d), 9% on Hf2 (mostly d), 8% on Zr2 (mostly d) and 7% on Hf1 (mostly d), and 6% on the half of the atoms that is furthest from the defect.", "bonds_and_near_distances_that_change_most_Å_from_-1_to_-2": ["Zr1–La1 3.544 → 3.439", "Hf1–Zr1 3.383 → 3.294", "Zr1–O12 2.244 → 2.331", "Zr1–O14 2.147 → 2.225", "O11–Hf3 2.230 → 2.152", "O13–Hf1 2.292 → 2.366", "Zr3–O8 2.226 → 2.162", "Zr2–O7 2.277 → 2.214", "Hf1–La1 3.605 → 3.564"], "shortest_distances_between_a_vacancy's_neighbours_Å": ["Hf–Zr 3.38 → 3.29 (3.42 in the perfect crystal)", "Zr–La 3.54 → 3.44 (3.76 in the perfect crystal)", "Hf–La 3.61 → 3.56 (3.72 in the perfect crystal)"], "columns": "atom | place at x = 0, in Å from the defect's middle | move to x = 1, in Å | moments at x = 0 and 1, in μB | Bader charges likewise", "nearest_atoms": ["La1 | -0.34 0.76 0.36 | 0.01 -0.03 0.00 | 0.00 0.09 | 2.02 1.98", "Hf1 | -0.13 -1.78 -2.19 | 0.05 0.03 0.00 | 0.00 0.04 | 2.20 2.06", "Zr1 | 2.13 -1.78 0.32 | -0.10 0.01 0.01 | 0.00 0.31 | 2.28 2.09", "O1 | 0.99 2.07 1.72 | 0.00 0.00 0.00 | 0.00 0.00 | -1.38 -1.38", "O2 | -2.38 -0.14 -0.44 | -0.01 0.01 0.01 | 0.00 0.00 | -1.36 -1.36", "O3 | -1.15 -0.12 2.41 | 0.01 0.01 0.02 | 0.00 0.01 | -1.37 -1.37", "O4 | 1.20 2.08 -0.98 | 0.00 0.01 0.01 | 0.00 0.01 | -1.38 -1.39", "O5 | -1.63 2.39 -0.96 | 0.00 0.00 0.00 | 0.00 0.00 | -1.39 -1.39", "O6 | -1.79 2.34 1.71 | 0.00 0.01 -0.01 | 0.00 0.00 | -1.38 -1.38", "O7 | 1.10 -3.13 -0.95 | -0.04 -0.04 -0.01 | 0.00 0.02 | -1.41 -1.42", "O8 | 2.90 -0.04 -0.37 | 0.04 0.03 0.06 | 0.00 0.03 | -1.39 -1.41", "O9 | 1.46 -0.65 2.05 | 0.03 -0.01 0.05 | 0.00 0.02 | -1.41 -1.42", "O10 | 1.58 -0.75 -2.91 | -0.01 0.02 -0.12 | 0.00 0.03 | -1.40 -1.41", "O11 | 0.91 -3.14 1.64 | 0.04 -0.08 0.04 | 0.00 0.04 | -1.41 -1.43", "Hf2 | -0.16 -1.78 2.92 | 0.01 -0.01 -0.04 | 0.00 0.11 | 2.75 2.68", "Zr2 | -0.50 -4.08 0.36 | 0.00 0.05 -0.01 | 0.00 0.08 | 2.73 2.68", "O12 | 3.73 -2.76 -0.92 | -0.02 -0.01 -0.02 | 0.00 0.00 | -1.39 -1.39", "O13 | -1.77 -2.75 -3.46 | -0.01 -0.02 -0.02 | 0.00 0.00 | -1.39 -1.39", "O14 | 3.51 -2.75 1.65 | 0.03 0.01 -0.01 | 0.00 0.01 | -1.39 -1.39", "Zr3 | 4.76 0.94 0.36 | 0.00 -0.01 0.00 | 0.00 0.01 | 2.73 2.72", "Hf3 | 2.47 -4.11 2.90 | 0.02 0.00 0.00 | 0.00 0.01 | 2.77 2.77"]}, "curves_in_HSE06": {"columns": "x | Q in u½Å | the cell's energy in eV above its own minimum, of La_Zr–v_O(-1) | of La_Zr–v_O(-2). Brackets mark a point that the curve leaves out, as one charge's electrons are changing their state there or before it, and a dash one that wasn't obtained.", "points": ["-2.19 | -4.96 | 2.577 | –", "-1.59 | -3.60 | 1.392 | –", "-1.03 | -2.34 | 0.596 | –", "-0.50 | -1.12 | 0.138 | (0.626)", "0.00 | 0.00 | 0.000 | 0.443", "0.25 | 0.57 | 0.036 | 0.263", "0.50 | 1.13 | 0.143 | 0.121", "0.75 | 1.70 | 0.324 | 0.031", "1.00 | 2.26 | 0.577 | 0.000", "1.53 | 3.47 | 1.368 | 0.151", "2.05 | 4.65 | 2.473 | 0.611", "2.58 | 5.84 | 3.924 | 1.408", "3.12 | 7.07 | 5.793 | 2.606"]}, "host_crystal": {"primitive_cell_Å": ["0.0000 5.0511 0.0000", "-0.0077 0.0000 5.0781", "5.2654 0.0000 -0.0080"], "supercell_matrix": [[-2, 1, -1], [1, -2, -1], [-1, -2, 1]], "nearest_image_Å": 12.5, "means_over_directions_in_r²SCAN": {"optical_permittivity": 4.88, "static_permittivity": 23.6, "mean_longitudinal_optical_phonon_meV": 83}, "masses_of_one_band_and_valley_in_HSE06": {"electron": {"density_of_states": 1.8, "harmonic_mean": 1.8}, "hole": {"density_of_states": 2.5, "harmonic_mean": 1.7}}}, "notes_on_the_results": {"notes_with_values_in_HSE06_unless_they_name_another_method": ["La_Zr–v_O(-2) is never the lowest charge (a negative U), by at least 0.04 eV: -1 and -3 are equal at 5.22 eV from the valence band's edge."]}, "run_times": ["HSE06 relaxation and search for lower electronic states in our DFT code, 3 runs (143 atoms): 37 to 43 s each on one H100.", "HSE06 in our DFT code: both charges' relaxations, the points of both curves, and the searches for lower electronic states (143 atoms): 225 s on one H100.", "HSE06 relaxation of the perfect supercell, and band edges in the primitive cell, in our DFT code (144 atoms): 24 s on one H200.", "HSE06 electron–phonon couplings with the band edges in our DFT code (143 atoms): 155 s on one H100.", "DD-r²SCAN in our DFT code: both charges' relaxations, the points of both curves, and the searches for lower electronic states (143 atoms): 347 s on one H100.", "DD-r²SCAN relaxation of the perfect supercell, and band edges in the primitive cell, in our DFT code (144 atoms): 24 s on one H200.", "HISS in our DFT code: both charges' relaxations, the points of both curves, and the searches for lower electronic states (143 atoms): 273 s on one H100.", "HISS relaxation of the perfect supercell, and band edges in the primitive cell, in our DFT code (144 atoms): 34 s on one H200.", "r²SCAN in our DFT code: both charges' relaxations, the points of both curves, and the searches for lower electronic states (143 atoms): 1,677 s on 32 vCPUs (AMD EPYC 9755).", "r²SCAN relaxation of the perfect supercell, and band edges in the primitive cell, in our DFT code (144 atoms): 17 s on 32 vCPUs (AMD EPYC)."]}